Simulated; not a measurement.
{"property": "binding energies and charge levels of a defect pair", "host": "β-Si₃N₄", "formula": "Si3N4", "space_group": "P6_3/m", "defect": "P on a site of Si next to an interstitial H", "symbol": "P_Si–H_i", "method": "The defects' values and the gaps are calculated by DFT, and not measured. The main ones are the hybrid HSE06's, with PBE0's and r²SCAN's beside them where those were obtained. The program is the DFT code, a plane-wave PAW code, at 420 eV, with one mean-value k-point in each supercell. In every functional the cell is held at r²SCAN's lattice, and the host's sites and the distances between them are r²SCAN's. At each charge r²SCAN relaxed many starts in the small cell (sites, bonds made or broken, spins and random moves), and the best of those in the main cell. HSE06 then relaxed the best few at the charges that might be stable, with further starts where a carrier might settle on one atom. PBE0, whose gap is wider, relaxed HSE06's lowest states again. Charged cells have Kumagai and Oba's correction (Phys. Rev. B 89, 195205), by our own code, with the static permittivity. Band edges are the perfect crystal's in the same functional, a hybrid's from a coarse mesh plus r²SCAN's change to a fine one, and they aren't shifted to the measured gap. As a check of the size, r²SCAN's lowest structures were relaxed again in the large cell. There is no spin–orbit coupling, dispersion term or vibrational energy. Each run's spin is collinear and fixed. Open shells with no net spin were tried only on dangling bonds in a covalent crystal, or where some moments had turned over by themselves. Holes on separate anions were mostly tried only with parallel spins, so their net spin is undecided.", "known_error": "Against 60 measured levels of pairs, most of them in Si and none a deep one in an oxide, this method's HSE06 missed by 0.09 eV on average and by at most 0.42, so close levels or spins may be in the wrong order, and 14 of the 60 came out metastable or at or beyond a band's edge. Against 18 measured binding energies HSE06 missed by 0.21 eV on average and by at most 0.74, nearly always binding too strongly. Other functionals' values weren't checked against measurements. Levels in wide-gap oxides and nitrides are probably less sure, since they move with the share of exact exchange. The large cell moved about 95% of r²SCAN's levels and bindings by 0.09 eV or less, though it tends to move a layered host's further. Searching 61 defects again, with three times the random moves, found a lower state in HSE06 for 5 of them, by 0.2 to 0.5 eV, and at 7 of 183 stable charges.", "definitions": "The two parts are nearest neighbours of their kinds of site, and an interstitial lies beside its partner or on an atom beside it. A binding energy is the separate parts' energy less the pair's, so it's positive where they attract. At a fixed charge the parts share it in the cheapest way that their counted states allow, which may leave a hole (h⁺) or an electron (e⁻) to the crystal. At a given Fermi level each has its own stable charge, and electrons come and go at that level. A neutral defect is the lowest of its neutral state and its charged ones with their carriers given to the crystal, at the band's edge or self-trapped. Each charge has the lowest sites, shape and spin that were found for it, so a level may join states on unlike sites. Levels are thermodynamic. Stable charges, structures and unlabelled values are HSE06's. A level at or just beyond an edge is of a localised state, and may lie inside the real gap, above all where HSE06's is too narrow. Another functional's values are for the same charges, from its own valence band, and may lie outside its own gap. They're left out where no such state was obtained in it, or its lowest isn't counted. A state isn't counted if a carrier has over 30% of its weight spread on the far half of the atoms, so shallow, hydrogen-like levels are missing, and such a donor or acceptor shows as charged across the gap. Nor is one in which the host breaks down at an extreme charge, by joining its anions with more holes than the parts bring or by further atoms leaving their sites, though most that have a milder charge's shape do count, as do most pairs with v_O at +2. Such states weren't searched in full. A state's energy is its cell's less the perfect cell's, with its electrons exchanged at the valence band's top and no reservoir for its atoms. Its nearest atoms are in Å from its middle. An atom's moment is the spin in its share of the cell, which can be a neighbour's dangling bond's. A small v is a vacancy.", "notes_with_values_in_HSE06_unless_they_name_another_method": ["Some of these results are doubtful; see the notes after them."], "band_gap_eV": {"HSE06": 5.78, "PBE0": 6.54, "r2SCAN": 4.99}, "binding_energies": {"at_fixed_charge": [{"reaction": "P_Si(+1) + H_i(+1) → P_Si–H_i(+2)", "binding_eV": {"HSE06": -0.63, "PBE0": -0.63, "r2SCAN": -0.63, "r2SCAN_in_the_large_cell": -0.64}}, {"reaction": "P_Si(+1) + H_i(-1) → P_Si–H_i(0)", "binding_eV": {"HSE06": 1.43, "PBE0": 1.44, "r2SCAN": 1.46, "r2SCAN_in_the_large_cell": 1.48}}, {"reaction": "P_Si(-1) + H_i(-1) → P_Si–H_i(-2)", "binding_eV": {"HSE06": 0.83, "PBE0": 0.84, "r2SCAN": 0.84, "r2SCAN_in_the_large_cell": 0.84}}, {"reaction": "P_Si(-3) + H_i(-1) → P_Si–H_i(-4)", "binding_eV": {"HSE06": 0.14, "PBE0": 0.15, "r2SCAN": 0.12, "r2SCAN_in_the_large_cell": 0.17}}], "by_fermi_level_in_HSE06": [{"fermi_level": "the valence band's top", "reaction": "P_Si(+1) + H_i(+1) → P_Si–H_i(+2)", "binding_eV": {"HSE06": -0.63}}, {"fermi_level": "mid-gap", "reaction": "P_Si(+1) + H_i(+1) + 2 e⁻ → P_Si–H_i(0)", "binding_eV": {"HSE06": 0.55}}, {"fermi_level": "the conduction band's bottom", "reaction": "P_Si(-3) + H_i(-1) → P_Si–H_i(-4)", "binding_eV": {"HSE06": 0.14}}], "between_neutral_defects_in_HSE06": {"binding_eV": {"HSE06": 3.46}, "with_their_carriers_in_the_crystal": []}}, "stable_charges_in_HSE06": [2, 0, -2, -4], "charge_transition_levels": [{"transition": "(+2/0)", "above_valence_band_eV": {"HSE06": 2.3, "PBE0": 2.68, "r2SCAN": 1.64, "r2SCAN_in_the_large_cell": 1.63}, "below_conduction_band_in_HSE06_eV": 3.48}, {"transition": "(0/-2)", "above_valence_band_eV": {"HSE06": 4.32, "PBE0": 4.7, "r2SCAN": 3.65, "r2SCAN_in_the_large_cell": 3.66}, "below_conduction_band_in_HSE06_eV": 1.46}, {"transition": "(-2/-4)", "above_valence_band_eV": {"HSE06": 5.33, "PBE0": 5.72, "r2SCAN": 4.68, "r2SCAN_in_the_large_cell": 4.67}, "below_conduction_band_in_HSE06_eV": 0.44}], "levels_of_metastable_charges_between": [{"transition": "(+2/+1)", "above_valence_band_eV": {"HSE06": 3.33, "r2SCAN": 2.51}, "below_conduction_band_in_HSE06_eV": 2.45}, {"transition": "(+1/0)", "above_valence_band_eV": {"HSE06": 1.27, "r2SCAN": 0.76}, "below_conduction_band_in_HSE06_eV": 4.51}, {"transition": "(0/-1)", "above_valence_band_eV": {"HSE06": 4.51, "r2SCAN": 3.77}, "below_conduction_band_in_HSE06_eV": 1.27}, {"transition": "(-1/-2)", "above_valence_band_eV": {"HSE06": 4.13, "r2SCAN": 3.53}, "below_conduction_band_in_HSE06_eV": 1.65}, {"transition": "(-3/-4)", "above_valence_band_eV": {"HSE06": 4.86, "r2SCAN": 4.27}, "below_conduction_band_in_HSE06_eV": 0.92}], "parts_alone": {"P_Si": {"stable_charges_in_HSE06": [1, -1, -3], "charge_transition_levels": [{"transition": "(+1/-1)", "above_valence_band_eV": {"HSE06": 4.02, "PBE0": 4.4, "r2SCAN": 3.34, "r2SCAN_in_the_large_cell": 3.34}, "below_conduction_band_in_HSE06_eV": 1.76}, {"transition": "(-1/-3)", "above_valence_band_eV": {"HSE06": 4.99, "PBE0": 5.38, "r2SCAN": 4.32, "r2SCAN_in_the_large_cell": 4.34}, "below_conduction_band_in_HSE06_eV": 0.79}], "levels_of_metastable_charges_between": [{"transition": "(+1/0)", "above_valence_band_eV": {"HSE06": 4.73, "r2SCAN": 4.01}, "below_conduction_band_in_HSE06_eV": 1.05}, {"transition": "(0/-1)", "above_valence_band_eV": {"HSE06": 3.31, "r2SCAN": 2.67}, "below_conduction_band_in_HSE06_eV": 2.47}, {"transition": "(-1/-2)", "above_valence_band_eV": {"HSE06": 5.28, "PBE0": 5.67, "r2SCAN": 4.54, "r2SCAN_in_the_large_cell": 4.56}, "below_conduction_band_in_HSE06_eV": 0.49}, {"transition": "(-2/-3)", "above_valence_band_eV": {"HSE06": 4.7, "PBE0": 5.08, "r2SCAN": 4.1, "r2SCAN_in_the_large_cell": 4.12}, "below_conduction_band_in_HSE06_eV": 1.08}]}, "H_i": {"stable_charges_in_HSE06": [1, -1], "charge_transition_levels": [{"transition": "(+1/-1)", "above_valence_band_eV": {"HSE06": 3.33, "PBE0": 3.71, "r2SCAN": 2.68, "r2SCAN_in_the_large_cell": 2.68}, "below_conduction_band_in_HSE06_eV": 2.45}], "levels_of_metastable_charges_between": [{"transition": "(+1/0)", "above_valence_band_eV": {"HSE06": 3.96, "r2SCAN": 3.14}, "below_conduction_band_in_HSE06_eV": 1.82}, {"transition": "(0/-1)", "above_valence_band_eV": {"HSE06": 2.7, "r2SCAN": 2.21}, "below_conduction_band_in_HSE06_eV": 3.08}]}}, "states": [{"method": "HSE06", "charge": 2, "stable_for_fermi_levels_eV": [0.0, 2.3], "net_spin_μB": 0, "structure": "One H lies between the sites, with 1 N at 1.05 Å. One P lies on a 4-fold site of Si, with 4 N at 1.64 to 1.68 Å. Those two atoms are 2.47 Å apart.", "energy_eV": {"HSE06": -136.423}, "of_which_Kumagai_Oba_correction_eV": 0.878, "nearest_atoms": ["H 0.10 0.87 -0.87", "P -0.10 -0.87 0.87", "N 0.09 0.87 -1.92", "N -0.89 -1.33 2.23", "N 1.42 -1.53 0.86", "N -0.88 -1.34 -0.52", "N 0.09 0.79 0.81", "Si -0.11 -0.93 -2.06", "Si 1.78 1.60 -2.07", "Si -1.38 1.96 -2.07"], "next_state_found": {"method": "HSE06", "higher_by_eV": {"HSE06": 0.27}, "net_spin_μB": 0, "structure": "One P lies on a 4-fold site of Si, with 4 N at 1.63 to 1.76 Å. One H lies between the sites, with 1 N at 1.09 Å. Those two atoms are 2.18 Å apart."}}, {"method": "HSE06", "charge": 1, "stable_for_fermi_levels_eV": null, "net_spin_μB": 1, "structure": "One P lies on a 4-fold site of Si, with 4 N at 1.65 to 1.66 Å. One H lies between the sites, with 9 N at 2.41 to 2.85 Å and 3 Si at 2.66 to 2.70 Å. Those two atoms are 3.11 Å apart. Its largest moments, in μB, are 0.81 on H.", "energy_eV": {"HSE06": -133.095}, "of_which_Kumagai_Oba_correction_eV": 0.224}, {"method": "HSE06", "charge": 0, "stable_for_fermi_levels_eV": [2.3, 4.32], "net_spin_μB": 0, "structure": "One P lies between the sites, with 3 N at 1.73 to 1.78 Å. One H lies between the sites, with 1 N at 1.00 Å. A 4-fold site of Si is empty, 1.48 Å from the P and 0.91 Å from the H. Those two atoms are 2.39 Å apart.", "energy_eV": {"HSE06": -131.829}, "of_which_Kumagai_Oba_correction_eV": 0, "nearest_atoms": ["P 1.11 0.67 0.00", "H -0.96 -0.54 0.00", "N -1.90 -0.89 0.00", "N 0.84 -0.41 -1.39", "N 0.84 -0.41 1.39", "N -0.33 1.63 0.00", "Si -1.98 -2.58 0.00", "Si -3.16 0.23 0.00"], "next_state_found": {"method": "HSE06", "higher_by_eV": {"HSE06": 0.38}, "net_spin_μB": 0, "structure": "One H lies between the sites, with 1 P at 1.43 Å and 4 N at 2.16 to 2.30 Å. One P lies 0.38 Å from a 4-fold site of Si, with 1 H at 1.43 Å and 4 N at 1.71 to 1.90 Å. Those two atoms are 1.43 Å apart."}}, {"method": "HSE06", "charge": -1, "stable_for_fermi_levels_eV": null, "net_spin_μB": 1, "structure": "One H lies between the sites, with 1 N at 1.02 Å. One P lies between the sites, with 2 N at 1.74 to 1.76 Å. A 4-fold site of Si is empty, 0.92 Å from the H and 1.74 Å from the P. Those two atoms are 2.65 Å apart. Its largest moments, in μB, are 0.58 on P and 0.10 on N.", "energy_eV": {"HSE06": -127.324}, "of_which_Kumagai_Oba_correction_eV": 0.193}, {"method": "HSE06", "charge": -2, "stable_for_fermi_levels_eV": [4.32, 5.33], "net_spin_μB": 0, "structure": "One H lies between the sites, with 1 N at 1.02 Å. One P lies between the sites, with 2 N at 1.78 to 1.80 Å and 1 Si at 2.23 Å. A 4-fold site of Si is empty, 0.91 Å from the H and 1.86 Å from the P. Those two atoms are 2.75 Å apart.", "energy_eV": {"HSE06": -123.194}, "of_which_Kumagai_Oba_correction_eV": 0.793, "nearest_atoms": ["H -0.95 -0.67 -0.36", "P 1.13 0.92 0.47", "N -1.89 -1.00 -0.13", "N 0.78 -0.57 1.39", "N -0.44 1.53 -0.14", "N 0.65 -0.87 -1.69", "Si -0.29 2.38 1.37", "Si -2.00 -2.68 -0.12", "Si -3.16 0.11 -0.11"], "next_state_found": {"method": "HSE06", "higher_by_eV": {"HSE06": 0.38}, "net_spin_μB": 0, "structure": "One P lies between the sites, with 1 H at 1.43 Å and 2 N at 1.72 to 1.76 Å. One H lies between the sites, with 1 P at 1.43 Å, 4 N at 2.19 to 2.46 Å and 1 Si at 2.22 Å. A 4-fold site of Si is empty, 1.68 Å from the P and 2.87 Å from the H. Those two atoms are 1.43 Å apart."}}, {"method": "HSE06", "charge": -3, "stable_for_fermi_levels_eV": null, "net_spin_μB": 1, "structure": "One H lies between the sites, with 1 N at 1.02 Å. One P lies between the sites, with 1 N at 1.80 Å and 1 Si at 2.33 Å. A 4-fold site of Si is empty, 0.82 Å from the H and 2.35 Å from the P. Those two atoms are 3.14 Å apart. Its largest moments, in μB, are 0.66 on P.", "energy_eV": {"HSE06": -117.382}, "of_which_Kumagai_Oba_correction_eV": 1.759}, {"method": "HSE06", "charge": -4, "stable_for_fermi_levels_eV": [5.33, 5.78], "net_spin_μB": 0, "structure": "One H lies between the sites, with 1 N at 1.02 Å. One P lies between the sites, with 1 N at 1.88 Å and 1 Si at 2.23 Å. A 4-fold site of Si is empty, 0.83 Å from the H and 2.43 Å from the P. Those two atoms are 3.23 Å apart.", "energy_eV": {"HSE06": -112.526}, "of_which_Kumagai_Oba_correction_eV": 3.132, "nearest_atoms": ["H -1.07 -0.81 0.00", "P 1.41 1.25 -0.01", "N -2.03 -1.17 0.00", "N -0.46 1.45 0.01", "N 0.47 -1.17 1.61", "N 0.47 -1.17 -1.60", "Si 1.60 3.48 0.00", "Si -2.12 -2.86 0.00", "Si -3.31 -0.08 0.00"], "next_state_found": {"method": "HSE06", "higher_by_eV": {"HSE06": 0.29}, "net_spin_μB": 0, "structure": "One P lies between the sites, with 1 N at 1.87 Å and 1 Si at 2.22 Å. One H lies between the sites, with 1 N at 1.04 Å. A 4-fold site of Si is empty, 2.47 Å from the P and 0.95 Å from the H. Those two atoms are 2.86 Å apart."}}, {"method": "HSE06", "charge": -5, "stable_for_fermi_levels_eV": null, "net_spin_μB": 1, "structure": "One H lies between the sites, with 1 N at 1.02 Å. One P lies between the sites, with 3 Si at 2.25 to 2.64 Å and 5 N at 2.56 to 2.90 Å. A 4-fold site of Si is empty, 0.85 Å from the H and 2.13 Å from the P. Those two atoms are 2.98 Å apart. Of the host's other atoms, these have drawn together: Si–N from 3.11 to 1.75 Å. Of the host's other atoms, these have drawn apart: Si–N from 1.73 to 2.27 Å. Its largest moments, in μB, are 0.57 on P.", "energy_eV": {"HSE06": -106.046}, "of_which_Kumagai_Oba_correction_eV": 4.87}, {"method": "HSE06", "charge": -6, "stable_for_fermi_levels_eV": null, "net_spin_μB": 0, "structure": "One P lies between the sites, with 3 Si at 2.23 to 2.30 Å, 2 N at 2.62 to 2.86 Å and 1 H at 2.71 Å. One H lies between the sites, with 1 N at 1.03 Å. A 4-fold site of Si is empty, 2.48 Å from the P and 1.01 Å from the H. Those two atoms are 2.71 Å apart. Of the host's other atoms, these have drawn together: Si–N from 3.11 to 1.78 Å and Si–N from 3.11 to 1.87 Å. Of the host's other atoms, these have drawn apart: Si–N from 1.73 to 2.50 Å.", "energy_eV": {"HSE06": -100.304}, "of_which_Kumagai_Oba_correction_eV": 6.978}], "search": {"charges_tried": [-6, -5, -4, -3, -2, -1, 0, 1, 2, 3, 4], "r2SCAN_relaxations_in_the_small_cell": 704, "r2SCAN_relaxations_in_the_main_cell": 67, "HSE06_relaxations": 34}, "host_crystal": {"lattice": "relaxed in r²SCAN", "primitive_cell_Å": ["0.0000 0.0000 -2.9056", "3.8027 -6.5865 0.0000", "-7.6055 0.0000 0.0000"], "atoms_Å": ["Si -4.0126 -3.9121 -2.1792", "Si 0.2099 -2.6744 -0.7264", "Si 1.3817 -5.4311 -0.7264", "Si -5.1844 -1.1554 -2.1792", "Si -2.2112 -1.5190 -2.1792", "Si -1.5916 -5.0676 -0.7264", "N -3.8027 -2.1955 -2.1792", "N 0.0000 -4.3910 -0.7264", "N -2.4278 -4.6168 -2.1792", "N -1.3750 -1.9697 -0.7264", "N -4.8211 -4.4109 -0.7264", "N 1.0184 -2.1756 -2.1792", "N 1.4094 -6.3806 -2.1792", "N -5.2121 -0.2059 -0.7264"], "static_permittivity_in_r2SCAN_xx_yy_zz": [7.7, 7.7, 7.7], "supercells": {"small": {"atoms": 84, "nearest_image_Å": 9.6}, "main": {"atoms": 168, "nearest_image_Å": 13.2, "matrix": [[0, 2, 1], [0, 1, -1], [-4, -1, 0]], "k_point": [0.105, -0.188, -0.292]}, "large": {"atoms": 336, "nearest_image_Å": 16.3}}}, "notes_on_the_results": {"notes_with_values_in_HSE06_unless_they_name_another_method": ["P_Si–H_i(-4) has more electrons than such parts usually hold, near the conduction band, so some may be the host's own.", "P_Si–H_i(-4) has a charge correction of 3.1 eV, so its energy is less sure.", "P_Si(-3) has more electrons than such parts usually hold, near the conduction band, so some may be the host's own."]}, "run_times": ["search of many r²SCAN relaxations, four at a time, in the small cell, 15 runs (84 to 85 atoms): 496 to 1,690 s each on 16 vCPUs (AMD EPYC, Intel Xeon).", "r²SCAN relaxation, in the main cell, 68 runs: 43 to 279 s each on 8 vCPUs (AMD EPYC, Intel Xeon).", "HSE06 band edges, in the primitive cell (14 atoms): 13 s on 32 vCPUs (AMD EPYC).", "r²SCAN band edges, in the primitive cell, 2 runs (14 atoms): 4 to 16 s each on 32 vCPUs (AMD EPYC).", "HSE06 relaxation, in the main cell, 35 runs: 5 to 19 s each on one H100.", "r²SCAN relaxation, in the large cell: 35 s on 32 vCPUs (AMD EPYC).", "r²SCAN relaxation, in the large cell, 4 runs: 5 to 6 s each on one H100.", "PBE0 relaxation, in the main cell, 5 runs: 5 s each on one H100.", "PBE0 band edges, in the primitive cell (14 atoms): 11 s on 32 vCPUs (AMD EPYC)."]}